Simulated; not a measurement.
{"formula": "KLiHfO3", "space_group": "Cmcm", "property": "Bader charges", "method": {"name": "r²SCAN, with Bader's analysis of the density", "program": "our DFT code", "known_error": "In our tests on over 100 crystals, our DFT code's and VASP's mean charges of an element differed by 0.01 e in the median, and by about 0.3 e at most, in perchlorates, where our DFT code's match a calculation with all the electrons."}, "notes": ["A Bader charge is not an oxidation state: in a salt it's usually smaller, and in an alloy it also counts how the atoms share the space.", "Our own script averages the atoms' charges, and gives any maximum of the density on a bond between two like atoms of a non-metal or metalloid to those atoms.", "The values leave out spin–orbit coupling.", "The remaining notes are on the crystal's structure and ground state.", "The gap in r²SCAN is typically 20 to 30% too narrow, by our tests."], "values": {"mean_charges_e": {"K": 0.85, "Li": 0.86, "Hf": 2.64, "O": -1.45}, "mean_basin_volumes_Å3": {"K": 19.0, "Li": 2.6, "Hf": 10.3, "O": 16.1}}, "structure": {"cell": {"a": 3.241, "b": 11.891, "c": 8.331}, "sites": [["K", "4c", 0, 0.2742, 0.25], ["Li", "4c", 0, 0.5552, 0.25], ["Hf", "4a", 0, 0, 0], ["O", "4c", 0, 0.9701, 0.25], ["O", "8f", 0, 0.3905, 0.5424]], "relaxed_in": "r²SCAN", "starting_structure": "a calculated one from the Alexandria database"}, "ground_state": {"method": "r²SCAN", "program": "our DFT code", "energy_above_hull_meV_per_atom": 24, "magnetic_order": "none"}, "run_times": {"this_property": ["Our DFT code, r²SCAN single point with Bader charges (12 atoms, 288 k-points): 21 s on 4 vCPUs (Intel Xeon)."]}}